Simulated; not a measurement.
{"material": "amorphous SiO₂/largely crystalline HfO₂ with an oxide layer of 75% Sc and 25% Ti", "family": "dipole layers between amorphous silica and largely crystalline hafnia", "design": {"dopant": "Ti", "codopant": "Sc", "share": 75}, "added_cations_1e14_per_cm2": {"Sc": 5.44, "Ti": 1.81}, "method": "Learned potentials made this structure. NEP89 quenched the two films, and PET-MAD relaxed them, and then, with every mass set to 25 u, melted the middle of the stack at 5000 K, held it at 3200 K for 4.5 ps, cooled it to 1400 K in 9 ps and then to 100 K, and relaxed it. r²SCAN at 500 eV (PAW, Γ point, dipole correction) then relaxed it for up to 12 steps, towards 0.12 eV/Å. Atoms tagged 0 stayed where the potentials put them, and those tagged 2 moved as one body. The undoped stacks' and crystalline oxides' values were calculated beforehand in the DFT code, with the same PAW files. A threshold shift is the vacuum step of a blank, which is the same stack with a layer of HfO₂, less this stack's.", "check_against_measurements": "This method missed its check: for six elements, differences between mean shifts were 0.32 V off, where 0.25 was allowed and predicting no change gives 0.44. That supports a large change's direction, and not its size. The other quantities are unchecked. Measured with Sc alone, in other stacks: −0.05 V for a whole film of its oxide, with fixed charge taken out (Adachi et al., ECS Transactions 11(4), 157, 2007). Measured with Ti alone, in other stacks: about +0.25 V for 1 nm of its oxide (Maeng et al., Applied Physics Letters 96, 082905, 2010).", "limits": "There is no silicon channel, gate metal or fixed charge, and the layer was put at the interface by hand. The potentials have no explicit long-range electrostatics. PET-MAD's energies favour large dipoles more than r²SCAN's do, so it probably exaggerates differences between layers. The slab's free faces can set its gap. The melt's height is fixed by an assumed volume for each oxide, which the added thickness mostly repeats.", "note": "This is one small glass. Its step scatters from glass to glass by 0.6 to 1.2 V, depending on the layer, so only the mean of many is a prediction. A state's shares are as the DFT code divides it among the atoms, and another division would give other shares.", "zero_of_the_shifts": "The blank only adds HfO₂ to HfO₂, which should shift nothing, yet its vacuum step lies 0.26 ± 0.05 V from that of the stack with no layer, for an unknown cause. So the zero of these shifts is unsure by about that much, and those from the blank were mostly more negative than the measured ones. This layer's mean shift is negative from the blank and positive from the stack with no layer, so the calculation doesn't show which way it moves a threshold.", "threshold_shift_of_all_cells_V": {"mean": -0.134, "standard_error": 0.06, "cells": 128, "mean_from_the_stack_with_no_layer": 0.131}, "r2SCAN": {"vacuum_step_hafnia_less_silica_eV": -1.937, "slab_gap_eV": 3.416, "highest_filled_state_shares": {"Si": 0.01, "O": 0.95, "Hf": 0.04, "Sc": 0.01, "Ti": 0.0}, "lowest_empty_state_shares": {"Si": 0.0, "O": 0.2, "Hf": 0.04, "Sc": 0.0, "Ti": 0.76}, "threshold_shift_V": -0.146, "largest_force_left_eV_per_angstrom": 0.117, "dopants": {"Sc": {"effective_coordination_number": 5.14, "oxygen_bond_angstrom": 2.1, "share_of_its_oxygens_on_Si": 0.52, "share_of_its_oxygens_on_Hf": 0.57}, "Ti": {"effective_coordination_number": 4.26, "oxygen_bond_angstrom": 1.891, "share_of_its_oxygens_on_Si": 0.33, "share_of_its_oxygens_on_Hf": 0.67}}, "Si_O_Si_bridges": 39, "oxygens_on_one_Si": 18, "O_O_bonds": 0}, "structure_from_the_learned_potentials": {"cell_angstrom": [10.5, 10.5, 29.0], "elements": "Si Si Si O O Si O Si O O O O O Si O Si O Si O O O Si O O Si O O O O O Si Si Si O Si Si O Si O O O O Si O Si O O O O O Si Si O O O Si Si O O O Si O O Si O O O O O O O O Hf O O O Hf O O O O O O O O O O O Hf Hf O O O O Hf O Hf Hf Hf Hf Hf O O O O Hf O Hf O Hf Hf O O O O Hf O O Hf O Hf Hf Hf O O Hf Hf O Hf Hf O O O O Hf O O O O O O O O O Sc Sc Sc O Ti Sc Ti O Sc O O Sc O O O O O O O O O", "tags": "100000100111101010100010000011111100110000011010001111111110111101101000122212212212222111111221112121211212122211211122211221112212212111221221111111111111111111111", "positions_angstrom": [[2.246, 3.757, 12.087], [4.351, 6.326, 8.964], [2.448, 8.462, 8.116], [2.838, 4.144, 6.276], [7.627, 9.33, 5.418], [5.653, 1.527, 7.865], [5.203, 0.685, 9.167], [7.677, 0.293, 6.112], [6.146, 0.677, 6.546], [4.624, 1.337, 12.984], [8.028, 4.757, 14.706], [4.011, 6.504, 10.575], [2.443, 4.296, 19.718], [7.079, 5.138, 6.218], [10.086, 6.175, 15.062], [1.261, 4.443, 6.525], [2.079, 2.217, 12.638], [0.442, 7.311, 6.466], [4.473, 9.042, 10.729], [1.574, 8.473, 6.732], [0.241, 3.421, 5.724], [9.214, 2.897, 6.041], [9.527, 2.353, 12.763], [8.537, 1.519, 5.382], [8.112, 7.9, 6.048], [5.745, 7.101, 8.806], [7.882, 7.853, 7.669], [10.353, 6.924, 7.917], [9.892, 4.631, 10.233], [2.269, 8.055, 12.01], [0.444, 7.261, 9.443], [8.386, 1.973, 11.526], [9.063, 5.868, 10.92], [1.48, 6.111, 9.889], [7.291, 6.694, 8.658], [4.309, 4.074, 6.954], [8.405, 2.742, 17.313], [1.505, 9.079, 13.035], [3.362, 9.729, 8.464], [4.557, 2.524, 7.266], [8.149, 4.062, 5.656], [8.451, 0.153, 7.53], [8.473, 1.536, 8.399], [7.695, 6.263, 10.149], [4.04, 10.299, 9.815], [7.405, 5.312, 7.81], [1.336, 8.583, 9.309], [3.285, 7.091, 8.03], [7.002, 2.208, 8.468], [9.685, 7.836, 5.614], [8.532, 6.191, 15.516], [3.129, 1.014, 12.411], [8.653, 5.457, 12.417], [3.682, 4.232, 12.648], [8.063, 0.5, 12.198], [4.632, 7.113, 14.409], [3.836, 7.799, 11.561], [8.909, 1.596, 10.0], [1.174, 8.491, 14.507], [4.376, 4.826, 8.389], [5.01, 1.731, 14.512], [1.07, 4.727, 12.614], [4.736, 7.76, 12.92], [0.953, 4.6, 9.718], [0.984, 4.418, 8.145], [3.161, 0.721, 10.815], [7.248, 3.1, 11.71], [9.368, 2.627, 7.639], [9.867, 7.275, 10.642], [7.318, 6.586, 5.484], [1.026, 5.926, 5.888], [5.529, 4.662, 6.028], [3.987, 4.574, 18.311], [3.862, 6.289, 21.796], [6.35, 1.043, 23.555], [3.862, 9.789, 21.798], [9.208, 0.998, 18.138], [6.392, 6.29, 21.598], [1.145, 6.285, 21.619], [3.073, 4.782, 16.511], [6.349, 4.54, 23.552], [3.55, 1.035, 23.616], [5.223, 1.067, 19.854], [8.789, 8.037, 23.618], [1.104, 4.536, 23.575], [6.35, 8.046, 23.548], [9.119, 2.782, 21.804], [2.314, 7.939, 16.78], [4.13, 7.93, 17.777], [1.368, 9.71, 16.105], [7.741, 7.985, 19.365], [5.624, 3.336, 17.694], [5.931, 3.13, 14.552], [6.391, 9.796, 21.594], [2.401, 6.286, 23.199], [5.032, 8.12, 15.642], [9.488, 4.375, 18.193], [1.151, 9.806, 19.56], [10.237, 1.034, 22.099], [1.838, 2.416, 16.174], [7.642, 9.787, 23.183], [3.102, 6.488, 18.835], [1.146, 9.787, 21.618], [5.407, 6.243, 17.857], [2.987, 9.369, 18.881], [2.401, 2.785, 23.198], [5.255, 4.558, 19.991], [10.234, 4.534, 22.101], [7.885, 10.055, 17.495], [7.642, 6.287, 23.185], [2.401, 9.786, 23.199], [9.119, 9.785, 21.802], [7.757, 1.077, 19.496], [10.359, 0.963, 19.911], [6.394, 2.785, 21.596], [1.296, 6.147, 19.525], [0.192, 10.005, 17.752], [3.616, 2.413, 15.123], [7.642, 2.783, 23.185], [3.549, 8.036, 23.615], [4.98, 4.539, 22.079], [3.831, 0.694, 18.436], [6.923, 9.456, 15.838], [1.146, 2.78, 21.616], [3.865, 2.788, 21.8], [6.701, 9.686, 19.389], [6.626, 6.351, 19.49], [0.389, 2.682, 17.98], [4.98, 8.04, 22.077], [4.982, 1.039, 22.079], [0.927, 3.907, 15.256], [1.105, 8.038, 23.576], [8.788, 4.533, 23.616], [10.472, 4.488, 19.978], [10.235, 8.037, 22.101], [0.395, 7.973, 19.93], [5.241, 8.041, 19.885], [0.428, 5.762, 17.737], [1.106, 1.038, 23.576], [8.792, 1.033, 23.617], [3.0, 2.597, 18.034], [9.119, 6.286, 21.806], [3.548, 4.538, 23.614], [3.153, 6.434, 14.572], [1.54, 6.194, 15.857], [3.934, 4.474, 14.589], [6.98, 3.775, 16.317], [2.624, 10.252, 13.293], [1.522, 2.717, 19.574], [10.108, 4.328, 13.757], [9.398, 0.427, 13.415], [0.597, 0.993, 15.391], [6.85, 4.509, 13.03], [1.986, 3.627, 10.471], [8.216, 5.487, 16.99], [6.587, 2.868, 19.532], [8.447, 10.232, 14.77], [7.752, 7.587, 15.446], [5.556, 5.736, 14.325], [2.831, 0.405, 16.638], [0.129, 9.826, 12.588], [5.352, 9.687, 17.803], [2.37, 1.073, 19.838], [5.754, 0.56, 15.308], [7.833, 4.59, 19.386]]}, "structure_after_r2SCAN": {"cell_angstrom": [10.5, 10.5, 29.0], "elements": "Si Si Si O O Si O Si O O O O O Si O Si O Si O O O Si O O Si O O O O O Si Si Si O Si Si O Si O O O O Si O Si O O O O O Si Si O O O Si Si O O O Si O O Si O O O O O O O O Hf O O O Hf O O O O O O O O O O O Hf Hf O O O O Hf O Hf Hf Hf Hf Hf O O O O Hf O Hf O Hf Hf O O O O Hf O O Hf O Hf Hf Hf O O Hf Hf O Hf Hf O O O O Hf O O O O O O O O O Sc Sc Sc O Ti Sc Ti O Sc O O Sc O O O O O O O O O", "tags": "100000100111101010100010000011111100110000011010001111111110111101101000122212212212222111111221112121211212122211211122211221112212212111221221111111111111111111111", "positions_angstrom": [[2.335, 3.553, 12.02], [4.351, 6.326, 8.964], [2.448, 8.462, 8.116], [2.838, 4.144, 6.276], [7.627, 9.33, 5.418], [5.653, 1.527, 7.865], [5.236, 0.657, 9.165], [7.677, 0.293, 6.112], [6.146, 0.677, 6.546], [4.698, 0.978, 12.85], [8.11, 4.353, 14.589], [4.058, 6.394, 10.566], [2.643, 3.702, 19.52], [7.079, 5.138, 6.218], [10.164, 5.78, 14.975], [1.261, 4.443, 6.525], [2.127, 2.027, 12.614], [0.442, 7.311, 6.466], [4.56, 8.965, 10.682], [1.574, 8.473, 6.732], [0.241, 3.421, 5.724], [9.214, 2.897, 6.041], [9.57, 2.11, 12.715], [8.537, 1.519, 5.382], [8.112, 7.9, 6.048], [5.745, 7.101, 8.806], [7.882, 7.853, 7.669], [10.353, 6.924, 7.917], [9.925, 4.564, 10.245], [2.328, 7.929, 11.827], [0.464, 7.216, 9.442], [8.44, 1.75, 11.486], [9.079, 5.805, 10.902], [1.5, 6.059, 9.902], [7.291, 6.694, 8.658], [4.309, 4.074, 6.954], [8.581, 2.15, 17.089], [1.516, 8.865, 12.865], [3.362, 9.729, 8.464], [4.557, 2.524, 7.266], [8.149, 4.062, 5.656], [8.451, 0.153, 7.53], [8.473, 1.536, 8.399], [7.716, 6.228, 10.136], [4.094, 10.236, 9.792], [7.405, 5.312, 7.81], [1.344, 8.546, 9.314], [3.285, 7.091, 8.03], [7.002, 2.208, 8.468], [9.685, 7.836, 5.614], [8.617, 5.75, 15.437], [3.15, 0.802, 12.363], [8.68, 5.311, 12.378], [3.832, 3.917, 12.484], [8.111, 0.272, 12.131], [4.687, 6.739, 14.231], [3.906, 7.716, 11.49], [8.967, 1.461, 9.962], [1.211, 8.118, 14.257], [4.376, 4.826, 8.389], [5.115, 1.341, 14.375], [1.234, 4.526, 12.686], [4.753, 7.605, 12.869], [0.977, 4.548, 9.715], [0.984, 4.418, 8.145], [3.131, 0.579, 10.767], [7.287, 2.852, 11.623], [9.368, 2.627, 7.639], [9.899, 7.206, 10.656], [7.318, 6.586, 5.484], [1.026, 5.926, 5.888], [5.529, 4.662, 6.028], [4.154, 3.97, 18.084], [4.078, 5.628, 21.547], [6.566, 0.382, 23.306], [4.078, 9.128, 21.548], [9.41, 0.394, 17.913], [6.608, 5.629, 21.349], [1.361, 5.624, 21.37], [3.141, 4.223, 16.302], [6.565, 3.88, 23.303], [3.766, 0.375, 23.366], [5.423, 0.421, 19.614], [9.005, 7.376, 23.369], [1.32, 3.875, 23.326], [6.565, 7.385, 23.299], [9.335, 2.122, 21.554], [2.405, 7.403, 16.589], [4.282, 7.337, 17.569], [1.51, 9.192, 15.897], [7.929, 7.351, 19.133], [5.786, 2.706, 17.471], [6.013, 2.759, 14.413], [6.607, 9.135, 21.345], [2.617, 5.626, 22.949], [5.102, 7.663, 15.514], [9.673, 3.766, 17.967], [1.358, 9.179, 19.316], [10.453, 0.373, 21.849], [1.909, 1.926, 15.989], [7.858, 9.127, 22.934], [3.269, 5.885, 18.597], [1.362, 9.127, 21.368], [5.568, 5.605, 17.59], [3.208, 8.795, 18.644], [2.617, 2.124, 22.949], [5.439, 3.922, 19.742], [10.45, 3.873, 21.852], [8.06, 9.468, 17.311], [7.858, 5.626, 22.936], [2.617, 9.126, 22.95], [9.334, 9.124, 21.552], [7.974, 0.472, 19.288], [10.569, 0.314, 19.681], [6.61, 2.125, 21.346], [1.478, 5.527, 19.299], [0.346, 9.382, 17.546], [3.709, 1.993, 14.961], [7.858, 2.123, 22.935], [3.765, 7.376, 23.366], [5.196, 3.878, 21.83], [4.027, 0.13, 18.167], [6.978, 8.994, 15.7], [1.362, 2.12, 21.367], [4.081, 2.127, 21.55], [6.907, 9.066, 19.162], [6.823, 5.712, 19.214], [0.568, 2.068, 17.786], [5.195, 7.38, 21.828], [5.198, 0.378, 21.829], [0.83, 3.393, 15.21], [1.321, 7.377, 23.326], [9.004, 3.873, 23.367], [10.673, 3.837, 19.737], [10.451, 7.376, 21.851], [0.6, 7.343, 19.696], [5.432, 7.4, 19.612], [0.586, 5.171, 17.54], [1.322, 0.377, 23.326], [9.008, 0.372, 23.368], [3.168, 2.035, 17.822], [9.335, 5.625, 21.557], [3.764, 3.877, 23.364], [3.262, 5.989, 14.434], [1.626, 5.658, 15.703], [4.108, 4.058, 14.427], [7.152, 3.216, 16.14], [2.602, 10.043, 13.232], [1.728, 2.112, 19.358], [10.169, 3.988, 13.647], [9.442, 0.131, 13.353], [0.636, 0.498, 15.273], [6.953, 4.28, 12.889], [1.98, 3.513, 10.428], [8.344, 4.967, 16.884], [6.786, 2.229, 19.291], [8.485, 9.84, 14.637], [7.815, 7.128, 15.38], [5.658, 5.424, 14.061], [2.966, -0.11, 16.411], [0.148, 9.608, 12.423], [5.557, 9.11, 17.567], [2.571, 0.458, 19.581], [5.847, 0.183, 15.201], [8.025, 3.94, 19.181]]}, "run_times": ["melt and quench of 2 cells with the learned potential PET-MAD, 64 runs (165 atoms): 2,443 to 5,454 s each on 4 vCPUs (AMD EPYC, Intel Xeon).", "r²SCAN relaxation, 128 runs (165 atoms): 82 to 1,142 s each on 16 vCPUs (AMD EPYC, Intel Xeon).", "HSE06 single point, 4 runs (165 atoms): 401 to 666 s each on 16 vCPUs (AMD EPYC)."]}